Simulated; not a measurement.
{"formula": "Al4Sb3As", "space_group": "P-43m", "property": "point defect", "of": {"defect": "interstitial As"}, "method": {"name": "r²SCAN+rVV10 supercell at one k-point, searched from several starting structures in PBEsol, corrected for its size, and set against HSE06's band edges, with the energies of the states that are stable or nearly so from a larger supercell of 96 atoms", "program": "VASP 6.6.1, with our DFT code for the band edges and the permittivity, and pydefect 0.10.1 for the correction", "known_error": "This sort of defect wasn't checked systematically, but donors' levels deeper than 0.1 eV were 0.4 eV from measured ones on average, and anion vacancies' 0.6 eV; formation energies were 0.5 eV off for Schottky and Frenkel pairs, nearly all in halides, and a like calculation of neutral oxygen vacancies was 0.8 eV off; those tests had no larger supercell."}, "notes": ["Charges from +3 to −3 were calculated, in a supercell of 48 atoms whose images lie 10.5 Å apart. There, at one mean-value k-point, away from Γ, VASP relaxed 37 defect structures with PBEsol, and then, with r²SCAN+rVV10, the best at each charge that the defect held. A relaxation stops, often at its first step in the second functional, once it is predicted to gain under 4 meV more in the first or 8 meV in the second, and that gain is counted. One that runs out of steps may have up to 50 meV left. The size correction (after Kumagai and Oba) uses a static permittivity of 11.3.", "The remaining notes are on the crystal's structure and ground state.", "Without spin–orbit coupling, a narrow gap in r²SCAN+rVV10 of a compound of Sb, Te, Hg or Tl can be too wide as well as too narrow.", "With spin–orbit coupling a gap in r²SCAN+rVV10 is usually too narrow, so it needn't be nearer the real one than the gap without."], "caution": "Some of these results are doubtful; see the notes after them.", "structure": {"cell": {"a": 6.035}, "sites": [["Al", "4e", 0.2402, 0.2402, 0.2402], ["Sb", "3c", 0, 0.5, 0.5], ["As", "1a", 0, 0, 0]], "relaxed_in": "r²SCAN+rVV10", "starting_structure": "an ordered model of a disordered alloy, made by putting other elements into a structure from the Materials Project or the Crystallography Open Database and relaxing it with the learned potential PET-OMat"}, "values": {"host_band_gap_eV": 1.42, "stable_charges": [3, 1, -1], "further_charges_may_be_stable": true, "transition_levels": [{"charges": "+3/+1", "above_valence_band_eV": 0.15, "below_conduction_band_eV": 1.27}, {"charges": "+1/-1", "above_valence_band_eV": 0.68, "below_conduction_band_eV": 0.74}], "formation_energy_with_fermi_level_at_valence_band_top_eV": {"+3": 2.29, "+2": 2.52, "+1": 2.59, "-1": 3.94}, "formation_energy_with_fermi_level_in_mid_gap_eV": 3.23, "growth_for_these_energies": {"favours_the_defect": "most", "chemical_potentials_from_elements_at_0_K_eV": {"As": -0.74}, "in_equilibrium_with": ["the phases into which the crystal would decompose, in its place", "elemental Sb", "solid AlAs from the Materials Project"]}, "opposite_growth": {"chemical_potentials_from_elements_at_0_K_eV": {"As": -1.22}, "in_equilibrium_with": ["the phases into which the crystal would decompose, in its place", "elemental Al", "solid AlSb from the Materials Project"], "adds_to_formation_energy_eV": 0.48}}, "ground_state": {"method": "r²SCAN+rVV10", "program": "our DFT code", "energy_above_hull_meV_per_atom": 25, "magnetic_order": "none"}, "notes_on_the_results": {"notes": ["Aligned by the mean electrostatic potential, HSE06's valence-band top lies 0.21 eV below r²SCAN+rVV10's, and its conduction-band bottom 0.08 eV above r²SCAN+rVV10's, whose gap is 1.13 eV with the supercell's settings. These values leave out spin–orbit coupling, which narrows the ground state's gap by 0.18 eV. Unless it is said below, a deep level stays put while those edges move, so its depth changes by that edge's shift.", "With r²SCAN+rVV10, VASP also relaxed the states that are stable or nearly so in a larger supercell, of 96 atoms whose images lie 14.8 Å apart, and corrected them likewise. That changed their energies by −0.20 eV at +3, −0.11 eV at +2, +0.04 eV at +1, +0.19 eV at 0, +0.17 eV at 0 with the hole trapped and +0.21 eV at −1. The results include those changes, while the structures, the relaxation that follows a capture and any other state's energy are the first cell's. Counting from the valence-band top, the first cell alone gave (+3/+1) at 0.03 eV; (+1/−1) at 0.59 eV. A still larger cell might move (+3/+1) and the formation energy by up to as much again, either way.", "The level (+3/+1) takes more than one electron at once, but there the charge +2 lies 0.08 eV higher, so near that a negative U isn't shown. The level (+1/−1) takes more than one electron at once, but there the charge 0 lies 0.09 eV higher with its hole self-trapped (and its self-interaction taken out), so near that a negative U isn't shown.", "At a charge of −1, it has 3 Al at 2.38 to 2.55 Å and 1 As at 2.50 Å, and one As atom has moved 1.3 Å away from it. At a charge of +1, it has 1 Al at 2.34 Å and 2 Sb at 2.63 Å, and one Al atom has moved 0.7 Å away from it. At a charge of +3, it has 4 Al at 2.91 Å and 6 Sb at 2.94 to 3.02 Å.", "These energies put the crystal 25 meV per atom above its competing phases of other formulas, which is within the functional's error, so it is taken as level with them, which narrows the chemical potentials' range or fixes them. From its element at 0 K, whatever else that would form, it costs 0.74 eV less.", "The following capture's numbers are only for information, and aren't settled, since one of its two states is never stable. At a charge of 0 the defect can capture an electron from the conduction-band bottom, which frees 0.83 eV. The atoms then move, by 1.5 amu^½ Å in mass-weighted distance, and give 0.12 eV to phonons, so the emission peaks at 0.71 eV. Of that relaxation, 0.02 eV is the correction for the cell's size, mostly for the ions' polarisation beyond it. The motion and its forces are only those within the cell. By the forces that set off that motion, the phonons' mean energy is 32 meV, and so the Huang–Rhys factor is 3.8. That makes the band 0.15 eV wide at half its height in the cold, and 0.20 eV at 300 K. The two states' parabolas cross 1.0 eV up, which is the classical barrier to capture without light. Any error in HSE06's gap passes into these energies. This capture is at the level (0/−1), 0.59 eV above the valence-band top and 0.83 eV below the conduction-band bottom. That isn't among the levels above, since the state at a charge of 0 misses being stable by 0.09 eV where it comes nearest. In that state the hole traps itself. 28% of its orbital is on one As, with 28% on another As and 6% on one Sb, up to 4.8 Å away. The first As's 3 bonds to Al, of 2.38 to 2.55 Å, lengthen by between 0.04 and 0.08 Å.", "That near the valence-band top, and at so high a charge, (+3/+1) may not lie in the gap at all, given the error of the correction for the cell's size.", "With the Fermi level at the valence-band top, the formation energy is 3.35 eV at a charge of 0, 6.64 eV at −2 and 8.58 eV at −3. By these runs those charges are never stable, and in a larger cell the defect may not keep −2 and −3.", "The size correction reaches 1.7 eV in the first supercell, so the energy at a charge of +3 is less sure. The level (+3/+1) lies inside r²SCAN's own valence band, and would leave the gap if it moved with that edge to HSE06's. Only its likeliest places were calculated, so a lower one may have been missed. Only the nearest neighbours are listed, so longer bonds may be left out."]}, "run_times": {"this_property": ["Our DFT code, r²SCAN single point, 2 runs (8 atoms): 6 s (54 k-points) and 7 s (256 k-points) on 4 vCPUs (AMD EPYC).", "Our DFT code, r²SCAN single point with band energies, 3 runs (8 atoms): from 5 s (54 k-points, bands at 4 k-points) to 6 s (5×5×5 k-mesh, bands at 4 k-points) on 4 vCPUs (AMD EPYC), summing to 17 s.", "Our DFT code, HSE06 single point with band energies (8 atoms, 5×5×5 k-mesh, bands at 1 k-point): 32 s on 16 vCPUs (AMD EPYC).", "Our DFT code, r²SCAN DFPT Γ-point phonons, permittivity and Born charges with their ground state (8 atoms, 5×5×5 k-mesh, 5×5×5 k-mesh for the density and further k-points of its own for the field's response): 25 s on 16 vCPUs (AMD EPYC).", "pydefect, finite-size charge corrections, 51 runs: 2 to 3 s each on 4 vCPUs, summing to 1.8 min.", "Its runs, timed or not, include those on the perfect crystal, and any on an element, but not those behind its hull of competing phases."]}}